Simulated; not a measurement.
{"material": "amorphous Hf₅₂Si₃₂La₁₆ oxynitride with 20% N", "nominal_atomic_percent": {"Hf": 18.94, "La": 5.83, "N": 12.72, "O": 50.86, "Si": 11.66}, "how_its_cells_were_made": "The learned potential PET-MAD-S 1.6 cooled 6 melts of about 97 atoms (starting temperature 4100 to 4500 K) at 91 to 99 K/ps, with its pressure corrected to DFT's, to 45% of their starting temperature, and then to 300 K in a few ps. VASP, in r²SCAN+rVV10 without spin, then relaxed each glass's atoms and volume at 0 K. Springs kept the hot anions from pairing. So fast a quench leaves more disorder than a real glass has, and the composition may really crystallise or unmix.", "cell": "Number 1 of 6. One cell's values scatter about the glass's.", "atoms_in_the_cell": {"Hf": 18, "La": 6, "N": 12, "O": 49, "Si": 11}, "structure": {"method": "A learned potential's quench, last relaxed in r²SCAN+rVV10 by our DFT code.", "cubic_cell_side_angstrom": 10.917, "positions_angstrom": {"Hf": [[5.81, 8.64, 5.6], [9.55, 8.01, 6.31], [3.09, 2.58, 1.61], [2.62, 4.38, 9.24], [5.31, 2.62, 7.42], [6.87, 5.65, 6.26], [3.96, 10.92, 0.14], [5.65, 0.26, 3.3], [3.59, 5.15, 6.33], [5.23, 8.09, 0.87], [8.85, 3.15, 5.91], [7.88, 2.62, 2.72], [7.23, 10.62, 0.52], [4.4, 6.23, 3.42], [4.53, 10.0, 8.18], [7.35, 7.66, 9.13], [7.7, 6.13, 3.35], [2.55, 1.57, 5.27]], "La": [[9.03, 10.3, 3.93], [7.79, 0.18, 8.11], [2.3, 8.36, 5.63], [0.23, 7.61, 9.38], [0.13, 0.39, 0.28], [10.01, 4.72, 1.0]], "N": [[3.79, 1.51, 3.6], [6.68, 10.15, 4.66], [7.07, 5.81, 8.31], [2.39, 6.43, 9.97], [5.32, 10.05, 1.63], [4.14, 3.29, 5.59], [5.17, 6.88, 9.83], [4.47, 4.42, 8.37], [1.9, 5.15, 7.45], [3.08, 0.14, 9.15], [7.73, 7.41, 5.42], [3.69, 8.86, 10.61]], "O": [[1.44, 10.82, 5.79], [4.04, 4.06, 2.9], [4.57, 1.92, 0.58], [9.06, 7.12, 10.61], [1.03, 2.92, 1.76], [10.44, 6.4, 7.08], [10.5, 0.82, 2.57], [0.6, 8.99, 7.46], [10.7, 8.55, 4.84], [7.81, 4.57, 2.13], [3.32, 8.14, 8.04], [10.3, 2.45, 10.45], [2.83, 1.98, 7.25], [8.63, 1.76, 4.59], [5.86, 10.76, 9.84], [6.93, 8.62, 10.86], [10.69, 4.46, 8.81], [5.05, 6.54, 6.41], [4.09, 9.75, 6.19], [8.44, 3.99, 9.95], [9.82, 3.31, 2.94], [5.95, 5.32, 4.33], [5.53, 0.7, 7.25], [6.55, 2.39, 9.05], [6.88, 3.47, 6.54], [8.93, 8.5, 8.22], [8.65, 9.4, 1.62], [2.84, 6.06, 4.74], [9.67, 10.51, 6.47], [3.55, 6.7, 1.61], [2.86, 4.37, 0.46], [2.33, 0.67, 1.12], [1.91, 2.54, 9.58], [10.82, 8.77, 0.47], [0.61, 0.68, 8.17], [6.13, 6.99, 2.39], [7.47, 0.61, 2.44], [6.15, 2.49, 3.71], [7.41, 2.26, 0.69], [8.41, 4.85, 4.94], [6.03, 4.46, 10.58], [4.41, 8.09, 4.21], [9.14, 2.39, 7.88], [6.32, 8.91, 7.74], [0.89, 6.04, 1.2], [10.69, 3.88, 6.21], [9.25, 6.97, 2.25], [1.01, 2.3, 4.35], [8.73, 0.01, 10.15]], "Si": [[0.17, 2.29, 2.97], [5.68, 5.36, 9.25], [3.61, 7.57, 9.54], [4.63, 3.01, 4.0], [7.03, 3.21, 10.36], [2.4, 5.94, 0.71], [0.31, 10.52, 6.95], [9.42, 8.08, 1.03], [0.26, 4.95, 7.26], [9.66, 3.19, 9.19], [2.12, 1.32, 8.55]]}}, "density": {"method": "The volume that VASP's r²SCAN+rVV10 gave after the learned potential's quench.", "known_error": "It was 4% from the measured density (root mean square) in 45 oxide glasses and dense films.", "g_per_cm3": 6.77}, "thermal_conductivity": {"method": "Calculated by the harmonic theory of Allen and Feldman, in r²SCAN+rVV10 without spin, by our plane-wave PAW DFT code. That relaxed the cell's atoms again at its volume, to 0.003 eV/Å, and found its force constants by perturbation theory, at 500 eV and Γ. They were interpolated to 4×4×4 wavevectors, with the long-ranged forces of the Born charges. A mode's diffusivity sums its couplings to the others by the heat flux, and we gave that sum's delta function a Gaussian's standard deviation of 1.3 meV, which is four spacings of the lower half of the modes. The modes have Bose–Einstein statistics, and the structure is frozen at every temperature. Anharmonicity, the long free paths of sound waves, any electrons' heat and a film's interfaces are left out.", "known_error": "It usually reads low, and it failed its check on films. For about 55 bulk oxide glasses at room temperature, it gave a median 0.8 of the measured value, and 0.65 to 1.1 for eight in ten. About a quarter of those were measured as diffusivities, which we multiplied by our own heat capacities. For 19 oxide and nitride films the median was 0.8 too, but that range was 0.5 to 1.6, and it predicted the changes between one laboratory's films no better than assuming none. In–Zn and In–Ga–Zn oxides read 0.45 to 0.75, and no oxide of Hf or Zr could be checked. Other temperatures are nearly unchecked, and the cold values can be much lower still, as Si₃N₄'s was at 100 K.", "at_300_k_w_per_m_k": 0.626, "along_x_y_and_z_at_300_k_w_per_m_k": [0.612, 0.657, 0.61], "by_temperature_w_per_m_k": {"100 K": 0.336, "150 K": 0.444, "200 K": 0.524, "250 K": 0.583, "300 K": 0.626, "400 K": 0.684, "500 K": 0.718, "600 K": 0.739}}, "dielectric_response": {"method": "Perturbation theory in r²SCAN+rVV10 by our DFT code, on a shifted 2×2×2 mesh, with the ions' part from the harmonic modes at Γ. One soft mode can dominate that part in a cell.", "known_error": "These weren't themselves checked against measurements. In 356 oxide cells both constants were a median 2% above those of a method in VASP, whose static constant erred by about 25% against measured oxides. That one was 1.6 to 1.8 times too high for five of nine films with much La or Zr, and only 0.4 to 0.6 of the four highest measured constants, those of Nb₂O₅, SrTa₂O₆, LaLuO₃ and a bismuth borate.", "electronic_dielectric_constant": 4.03, "static_dielectric_constant": 16.2, "mean_born_charges_e": {"Hf": 4.55, "La": 4.26, "N": -2.77, "O": -2.28, "Si": 3.4}}, "run_times": ["r²SCAN+rVV10 relaxation, perturbation theory with a field and Allen–Feldman sums in our DFT code (96 atoms): 693 s on 16 vCPUs (AMD EPYC)."]}